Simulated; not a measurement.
{"material": "amorphous SiO₂/largely crystalline HfO₂ with an oxide layer of 75% Ga and 25% Ti", "family": "dipole layers between amorphous silica and largely crystalline hafnia", "design": {"dopant": "Ga", "codopant": "Ti", "share": 25}, "added_cations_1e14_per_cm2": {"Ga": 5.44, "Ti": 1.81}, "method": "Learned potentials made this structure. NEP89 quenched the two films, and PET-MAD relaxed them, and then, with every mass set to 25 u, melted the middle of the stack at 5000 K, held it at 3200 K for 4.5 ps, cooled it to 1400 K in 9 ps and then to 100 K, and relaxed it. r²SCAN at 500 eV (PAW, Γ point, dipole correction) then relaxed it for up to 12 steps, towards 0.12 eV/Å. Atoms tagged 0 stayed where the potentials put them, and those tagged 2 moved as one body. The undoped stacks' and crystalline oxides' values were calculated beforehand in the DFT code, with the same PAW files. A threshold shift is the vacuum step of a blank, which is the same stack with a layer of HfO₂, less this stack's.", "check_against_measurements": "This method missed its check: for six elements, differences between mean shifts were 0.32 V off, where 0.25 was allowed and predicting no change gives 0.44. That supports a large change's direction, and not its size. The other quantities are unchecked. No measured shift was compared for Ga. Measured with Ti alone, in other stacks: about +0.25 V for 1 nm of its oxide (Maeng et al., Applied Physics Letters 96, 082905, 2010).", "limits": "There is no silicon channel, gate metal or fixed charge, and the layer was put at the interface by hand. The potentials have no explicit long-range electrostatics. PET-MAD's energies favour large dipoles more than r²SCAN's do, so it probably exaggerates differences between layers. The slab's free faces can set its gap. The melt's height is fixed by an assumed volume for each oxide, which the added thickness mostly repeats.", "note": "This is one small glass. Its step scatters from glass to glass by 0.6 to 1.2 V, depending on the layer, so only the mean of many is a prediction. A state's shares are as the DFT code divides it among the atoms, and another division would give other shares.", "zero_of_the_shifts": "The blank only adds HfO₂ to HfO₂, which should shift nothing, yet its vacuum step lies 0.26 ± 0.05 V from that of the stack with no layer, for an unknown cause. So the zero of these shifts is unsure by about that much, and those from the blank were mostly more negative than the measured ones.", "threshold_shift_of_all_cells_V": {"mean": 0.077, "standard_error": 0.066, "cells": 128, "mean_from_the_stack_with_no_layer": 0.342}, "r2SCAN": {"vacuum_step_hafnia_less_silica_eV": -0.991, "slab_gap_eV": 3.101, "highest_filled_state_shares": {"O": 0.95, "Si": 0.02, "Hf": 0.01, "Ga": 0.01, "Ti": 0.01}, "lowest_empty_state_shares": {"O": 0.21, "Si": 0.01, "Hf": 0.03, "Ga": 0.02, "Ti": 0.73}, "threshold_shift_V": 0.537, "largest_force_left_eV_per_angstrom": 0.119, "dopants": {"Ga": {"effective_coordination_number": 3.89, "oxygen_bond_angstrom": 1.85, "share_of_its_oxygens_on_Si": 0.43, "share_of_its_oxygens_on_Hf": 0.65}, "Ti": {"effective_coordination_number": 4.43, "oxygen_bond_angstrom": 1.88, "share_of_its_oxygens_on_Si": 0.2, "share_of_its_oxygens_on_Hf": 0.8}}, "Si_O_Si_bridges": 42, "oxygens_on_one_Si": 12, "O_O_bonds": 0}, "structure_from_the_learned_potentials": {"cell_angstrom": [10.5, 10.5, 29.0], "elements": "O O Si Si Si O O O Si O O Si O O Si O Si O Si Si O O O O O Si O Si O O O O Si O Si Si O O Si O O O O Si O O O O O O Si O O Si O O O O O O Si O Si O Si Si O O O Si Si O O O O O O O Hf O O Hf O Hf O Hf Hf O Hf O Hf Hf O O Hf O O O Hf O O O O O O Hf O O Hf O O Hf O O Hf O Hf O Hf O Hf Hf Hf O Hf O Hf O O O Hf O O O O O O O O O Hf O O Hf Ga O Ga Ga Ti Ti O O O Ga Ga O Ga O O O O O O O O", "tags": "111000111001100110111010000111100000001000100111101011110011111010111000221111211121221112211211222122211221112111112111122122111212121122111112111111111111111111111", "positions_angstrom": [[6.133, 9.509, 10.954], [10.093, 1.733, 9.281], [1.513, 8.712, 13.824], [5.177, 0.056, 6.944], [10.236, 8.836, 7.329], [8.065, 0.122, 8.643], [1.774, 5.114, 12.4], [1.246, 10.472, 10.385], [4.54, 9.478, 14.636], [1.141, 4.42, 7.723], [4.697, 5.555, 5.763], [3.083, 4.956, 11.479], [8.247, 1.174, 11.153], [2.021, 5.082, 5.358], [1.091, 3.98, 6.157], [6.706, 7.061, 11.703], [6.394, 8.638, 12.295], [6.965, 6.523, 6.906], [8.458, 1.451, 9.588], [6.057, 3.688, 9.321], [0.883, 6.598, 9.144], [5.476, 10.496, 8.506], [8.63, 6.902, 9.315], [4.266, 1.364, 6.544], [8.49, 2.088, 6.914], [3.159, 6.142, 5.889], [2.283, 10.496, 5.573], [4.947, 10.191, 10.055], [2.846, 9.107, 14.778], [2.11, 2.394, 10.139], [7.372, 2.702, 9.238], [9.384, 10.019, 6.533], [2.674, 8.983, 6.087], [4.204, 9.258, 6.664], [2.622, 1.268, 6.557], [8.585, 3.684, 6.57], [8.774, 4.814, 7.75], [2.877, 6.382, 7.476], [1.169, 1.264, 9.428], [6.706, 0.15, 6.337], [2.934, 7.616, 5.205], [1.292, 8.655, 6.918], [2.039, 1.594, 15.45], [8.154, 0.487, 7.064], [1.854, 2.555, 5.978], [0.353, 8.476, 16.526], [2.844, 5.062, 9.869], [6.689, 3.555, 15.292], [4.66, 2.89, 9.304], [9.471, 7.399, 7.137], [3.7, 2.399, 10.486], [7.084, 4.106, 5.979], [7.885, 8.759, 12.96], [7.699, 1.779, 12.584], [6.138, 2.201, 12.522], [10.104, 7.785, 11.2], [10.009, 3.853, 5.724], [5.543, 4.683, 8.126], [4.478, 1.036, 10.808], [0.988, 7.259, 14.306], [10.16, 7.601, 9.611], [6.296, 4.685, 10.586], [2.396, 9.946, 11.385], [2.164, 1.002, 8.116], [5.89, 5.624, 11.824], [2.068, 5.464, 8.539], [8.507, 3.124, 12.959], [3.584, 9.333, 10.389], [7.865, 0.69, 13.746], [8.352, 6.4, 7.769], [6.032, 5.204, 6.653], [10.206, 9.215, 8.91], [9.414, 3.223, 22.151], [1.908, 10.084, 21.532], [9.389, 1.254, 19.973], [10.165, 3.345, 18.253], [7.86, 3.259, 17.587], [2.957, 8.18, 20.046], [3.35, 8.484, 21.98], [8.229, 8.858, 15.866], [4.638, 0.532, 14.358], [6.765, 9.198, 17.392], [9.992, 8.568, 23.795], [5.985, 3.658, 20.796], [1.938, 1.489, 23.457], [3.119, 1.448, 21.794], [1.065, 0.004, 16.254], [5.137, 5.646, 20.86], [8.313, 4.476, 14.363], [4.168, 3.266, 21.946], [8.725, 1.305, 21.946], [0.542, 10.426, 19.931], [7.342, 0.525, 17.694], [6.849, 4.64, 22.691], [5.956, 10.318, 20.924], [4.476, 0.686, 19.88], [9.804, 6.918, 21.91], [7.251, 7.631, 23.722], [5.976, 6.504, 22.77], [9.662, 0.824, 15.994], [9.919, 10.059, 21.655], [1.543, 3.44, 21.657], [2.019, 8.536, 23.61], [6.794, 1.835, 21.245], [2.335, 3.145, 17.925], [0.665, 6.81, 23.37], [1.762, 6.699, 21.672], [4.531, 2.288, 16.734], [6.224, 7.03, 19.597], [2.451, 5.077, 19.909], [1.931, 4.915, 23.68], [3.632, 1.604, 18.351], [4.394, 4.905, 16.496], [8.587, 5.793, 16.127], [9.017, 1.584, 17.816], [7.988, 7.564, 18.124], [8.758, 5.127, 21.912], [7.864, 4.295, 20.229], [1.18, 3.571, 19.577], [3.759, 3.486, 11.682], [1.206, 6.819, 19.564], [3.062, 5.06, 21.971], [0.55, 3.272, 23.351], [9.276, 5.973, 13.286], [8.421, 8.427, 22.317], [9.934, 1.307, 23.639], [5.871, 3.818, 17.238], [10.265, 5.18, 20.064], [5.331, 9.122, 15.976], [7.418, 10.221, 22.315], [2.963, 3.699, 16.042], [9.955, 5.098, 23.692], [1.943, 8.66, 12.281], [5.435, 8.275, 21.533], [7.515, 6.848, 21.237], [6.904, 9.166, 19.62], [3.98, 6.651, 23.032], [4.346, 10.408, 22.218], [1.779, 5.289, 15.507], [0.258, 8.557, 19.53], [8.809, 4.875, 18.422], [2.021, 1.625, 19.986], [2.522, 0.651, 12.463], [0.726, 10.157, 23.245], [3.146, 1.446, 13.947], [0.36, 9.816, 14.244], [1.341, 6.85, 16.402], [3.419, 8.608, 18.284], [9.147, 7.426, 16.749], [0.661, 5.4, 13.833], [10.462, 6.257, 17.785], [2.853, 10.251, 17.649], [6.623, 5.451, 18.37], [8.945, 10.152, 14.671], [8.742, 7.326, 12.224], [2.417, 7.135, 17.83], [5.569, 3.31, 13.823], [5.144, 8.074, 18.27], [0.388, 0.588, 18.049], [5.168, 8.65, 13.345], [10.29, 4.069, 14.575], [4.301, 5.974, 11.858], [3.77, 3.204, 14.202], [5.111, 3.13, 19.083], [6.374, 4.998, 13.235]]}, "structure_after_r2SCAN": {"cell_angstrom": [10.5, 10.5, 29.0], "elements": "O O Si Si Si O O O Si O O Si O O Si O Si O Si Si O O O O O Si O Si O O O O Si O Si Si O O Si O O O O Si O O O O O O Si O O Si O O O O O O Si O Si O Si Si O O O Si Si O O O O O O O Hf O O Hf O Hf O Hf Hf O Hf O Hf Hf O O Hf O O O Hf O O O O O O Hf O O Hf O O Hf O O Hf O Hf O Hf O Hf Hf Hf O Hf O Hf O O O Hf O O O O O O O O O Hf O O Hf Ga O Ga Ga Ti Ti O O O Ga Ga O Ga O O O O O O O O", "tags": "111000111001100110111010000111100000001000100111101011110011111010111000221111211121221112211211222122211221112111112111122122111212121122111112111111111111111111111", "positions_angstrom": [[6.199, 9.412, 10.922], [10.154, 1.699, 9.277], [1.745, 8.545, 13.808], [5.177, 0.056, 6.944], [10.236, 8.836, 7.329], [8.065, 0.122, 8.643], [1.885, 5.016, 12.343], [1.302, 10.413, 10.404], [4.755, 9.339, 14.625], [1.141, 4.42, 7.723], [4.697, 5.555, 5.763], [3.198, 4.907, 11.424], [8.364, 1.073, 11.133], [2.021, 5.082, 5.358], [1.091, 3.98, 6.157], [6.839, 6.968, 11.692], [6.509, 8.54, 12.252], [6.965, 6.523, 6.906], [8.519, 1.425, 9.584], [6.104, 3.652, 9.294], [0.902, 6.588, 9.141], [5.476, 10.496, 8.506], [8.648, 6.896, 9.315], [4.266, 1.364, 6.544], [8.49, 2.088, 6.914], [3.159, 6.142, 5.889], [2.283, 10.496, 5.573], [5.018, 10.149, 10.058], [3.058, 8.983, 14.776], [2.196, 2.316, 10.181], [7.436, 2.68, 9.239], [9.384, 10.019, 6.533], [2.674, 8.983, 6.087], [4.204, 9.258, 6.664], [2.622, 1.268, 6.557], [8.585, 3.684, 6.57], [8.774, 4.814, 7.75], [2.877, 6.382, 7.476], [1.22, 1.22, 9.461], [6.706, 0.15, 6.337], [2.934, 7.616, 5.205], [1.292, 8.655, 6.918], [2.313, 1.396, 15.473], [8.154, 0.487, 7.064], [1.854, 2.555, 5.978], [0.65, 8.261, 16.532], [2.893, 5.024, 9.828], [6.923, 3.442, 15.241], [4.729, 2.815, 9.265], [9.471, 7.399, 7.137], [3.795, 2.334, 10.478], [7.084, 4.106, 5.979], [7.982, 8.71, 12.934], [7.9, 1.694, 12.576], [6.323, 2.046, 12.541], [10.175, 7.776, 11.192], [10.009, 3.853, 5.724], [5.543, 4.683, 8.126], [4.597, 0.994, 10.84], [1.316, 7.073, 14.321], [10.18, 7.597, 9.606], [6.364, 4.632, 10.558], [2.473, 9.863, 11.374], [2.164, 1.002, 8.116], [5.984, 5.556, 11.814], [2.068, 5.464, 8.539], [8.649, 3.102, 12.841], [3.646, 9.307, 10.336], [8.204, 0.667, 13.766], [8.352, 6.4, 7.769], [6.032, 5.204, 6.653], [10.206, 9.215, 8.91], [9.801, 2.949, 22.12], [2.296, 9.81, 21.501], [9.768, 1.0, 19.959], [10.502, 3.096, 18.236], [8.195, 3.037, 17.498], [3.361, 7.889, 20.014], [3.738, 8.21, 21.949], [8.517, 8.668, 15.825], [4.859, 0.382, 14.309], [7.059, 8.996, 17.345], [10.38, 8.294, 23.764], [6.37, 3.388, 20.77], [2.326, 1.215, 23.426], [3.507, 1.174, 21.763], [1.37, -0.22, 16.243], [5.518, 5.375, 20.843], [8.512, 4.38, 14.315], [4.555, 2.992, 21.915], [9.113, 1.031, 21.915], [0.929, 10.167, 19.898], [7.665, 0.298, 17.696], [7.237, 4.366, 22.66], [6.328, 10.084, 20.915], [4.844, 0.49, 19.891], [10.192, 6.644, 21.878], [7.639, 7.357, 23.691], [6.363, 6.23, 22.739], [9.964, 0.612, 16.003], [10.306, 9.785, 21.624], [1.931, 3.166, 21.626], [2.407, 8.262, 23.579], [7.183, 1.57, 21.219], [2.662, 2.886, 17.925], [1.053, 6.536, 23.339], [2.15, 6.426, 21.641], [4.846, 2.086, 16.705], [6.562, 6.804, 19.579], [2.814, 4.8, 19.866], [2.319, 4.641, 23.649], [3.991, 1.369, 18.33], [4.669, 4.705, 16.517], [8.871, 5.604, 16.119], [9.342, 1.363, 17.81], [8.297, 7.388, 18.088], [9.146, 4.854, 21.88], [8.246, 4.013, 20.193], [1.523, 3.299, 19.565], [3.896, 3.451, 11.642], [1.565, 6.542, 19.545], [3.45, 4.786, 21.94], [0.938, 2.998, 23.32], [9.472, 5.936, 13.326], [8.809, 8.153, 22.286], [10.322, 1.033, 23.607], [6.184, 3.629, 17.218], [10.635, 4.929, 20.04], [5.578, 8.985, 15.947], [7.806, 9.947, 22.283], [3.246, 3.504, 16.056], [10.342, 4.824, 23.66], [2.104, 8.532, 12.248], [5.823, 8.002, 21.502], [7.9, 6.592, 21.188], [7.198, 8.937, 19.564], [4.368, 6.377, 23.001], [4.734, 10.134, 22.187], [1.976, 5.031, 15.501], [0.658, 8.296, 19.519], [9.153, 4.622, 18.382], [2.388, 1.359, 19.967], [2.644, 0.532, 12.473], [1.114, 9.883, 23.213], [3.359, 1.291, 13.93], [0.58, 9.614, 14.24], [1.627, 6.629, 16.382], [3.762, 8.339, 18.238], [9.45, 7.233, 16.732], [0.86, 5.245, 13.832], [10.76, 6.03, 17.767], [3.191, 10.006, 17.661], [6.985, 5.216, 18.362], [9.202, 10.024, 14.662], [8.872, 7.263, 12.261], [2.737, 6.882, 17.784], [5.766, 3.192, 13.8], [5.485, 7.795, 18.202], [0.718, 0.347, 18.032], [5.3, 8.492, 13.318], [10.46, 3.895, 14.489], [4.399, 5.936, 11.819], [3.977, 3.053, 14.18], [5.476, 2.89, 19.055], [6.472, 4.907, 13.21]]}, "run_times": ["melt and quench of 2 cells with the learned potential PET-MAD, 64 runs (165 atoms): 2,139 to 5,651 s each on 4 vCPUs (AMD EPYC, Intel Xeon).", "r²SCAN relaxation, 128 runs (165 atoms): 107 to 778 s each on 16 vCPUs (AMD EPYC, Intel Xeon).", "HSE06 single point, 4 runs (165 atoms): 545 to 797 s each on 16 vCPUs (AMD EPYC)."]}